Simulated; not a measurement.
{"formula": "La4N2S3", "space_group": "Pnnm", "property": "electronic permittivity and Born charges", "method": {"name": "HSE06 perturbation theory, with the ions held, on the structure from r²SCAN", "program": "dft", "known_error": "In our tests of HSE06 on 19 crystals without moments, the electronic permittivity was typically 2% from the measured one, and at worst 35% too low."}, "notes": ["Those differ slightly, which adds to the error of any difference between the runs, and can by itself fail a check.", "The indices and the reflectance, at normal incidence, hold well below the gap and above the vibrations, and the polarisability is by Clausius and Mossotti's relation. A single permittivity is a mean over directions, and the single index and the reflectance follow from the mean electronic permittivity. The principal indices are listed lowest first, and the birefringence is their spread.", "Tensors have x along a and y in the plane of a and b, and a Born tensor is that of the atom at its site's listed position, with a row for each direction of the field. An element's sites are numbered in the structure's order.", "The structure's stability wasn't tested in HSE06.", "The remaining notes are on the crystal's structure and ground state.", "The gap in r²SCAN is typically 20 to 30% too narrow, by our tests."], "caution": "Some of these results are doubtful; see the notes after them.", "values": {"electronic_permittivity": 5.94, "refractive_index": 2.44, "principal_refractive_indices": [2.413, 2.437, 2.462], "birefringence": 0.049, "reflectance_below_the_gap": 0.175, "electronic_polarisability_Å3_per_formula_unit": 31.9, "electronic_permittivity_tensor": [[5.82, 0, 0], [0, 6.06, 0], [0, 0, 5.94]], "born_charges_e": [{"site": "La1", "mean": 3.57, "tensor": [[3.89, 0.36, 0], [0.47, 4.06, 0], [0, 0, 2.78]]}, {"site": "La2", "mean": 4.04, "tensor": [[3.39, 0, 0], [0.04, 3.81, 0], [0, 0, 4.92]]}, {"site": "N", "mean": -3.83, "tensor": [[-3.6, -0.08, 0], [-0.23, -3.74, 0], [0, 0, -4.15]]}, {"site": "S1", "mean": -2.44, "tensor": [[-2.99, 0.03, 0], [0.27, -2.21, 0], [0, 0, -2.12]]}, {"site": "S2", "mean": -2.56, "tensor": [[-2.18, -0.2, 0], [-0.23, -3.01, 0], [0, 0, -2.49]]}]}, "structure": {"cell": {"a": 6.719, "b": 15.664, "c": 4.087}, "sites": [["La", "4g", 0.2197, 0.4349, 0], ["La", "4g", 0.2713, 0.1555, 0], ["N", "4g", 0.1271, 0.5831, 0], ["S", "2a", 0, 0, 0], ["S", "4g", 0.2892, 0.7985, 0]], "relaxed_in": "r²SCAN", "starting_structure": "a calculated one from the Materials Project"}, "ground_state": {"method": "r²SCAN", "program": "dft", "energy_above_hull_meV_per_atom": 0, "magnetic_order": "none"}, "notes_on_the_results": {"notes": ["The field's k-mesh was a little too coarse. So HSE06's response is corrected by two thirds of the change that r²SCAN shows from that mesh to a converged one, since HSE06's electronic permittivity changed by about that share in our tests. Uncorrected, the mean electronic permittivity is 5.83.", "Where the gap without exact exchange is narrow or closed, as it is here, HSE06's electronic permittivity can be far off."]}, "run_times": {"this_property": ["HSE06 single point (18 atoms, 12 k-points): 16 s on 16 vCPUs (AMD EPYC).", "HSE06 DFPT permittivity and Born charges with their ground state (18 atoms, 12 k-points): 12 min on 32 vCPUs (AMD EPYC).", "r²SCAN DFPT permittivity and Born charges with their ground state (18 atoms, 12 k-points): 64 s on 16 vCPUs (AMD EPYC).", "r²SCAN DFPT permittivity and Born charges with their ground state (18 atoms, 32 k-points, 32-point k-mesh for the density and further k-points of its own for the field's response): 51 s on 16 vCPUs (AMD EPYC).", "Together these used 6.7 vCPU-hours."]}}